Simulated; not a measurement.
{"formula": "Ra2ZnSb2", "space_group": "Ibam", "property": "relaxed structure and formation energy", "method": {"name": "r²SCAN+rVV10", "program": "dft", "known_error": "On compounds with a large volume per atom in our tests, it missed measured formation enthalpies by 0.06 eV per atom and volumes by 1.7% on average."}, "notes": ["A learned potential took the relaxation's first steps, and DFT finished it. No distortion of lower symmetry was looked for, except any that an order of spins or orbitals brings, so the crystal may be unstable against one.", "The values with spin–orbit coupling rest on a further run, with no atom moved. All the others leave it out.", "The hull is built from a list of measured and predicted phases of these elements, in the same method. Most of those were relaxed by a learned potential and then loosely by DFT, which in a few left the potential's cell as it was.", "The formation energy is relative to bcc Ra, hcp Zn and rhombohedral Sb.", "Our list of phases has no other structure of this formula, so none was compared.", "Nearly all the compounds of Ra from which the hull is built are copies of like elements' compounds, so a missing competing phase is likelier than usual.", "Radium has no stable isotope, so this crystal is radioactive.", "Without spin–orbit coupling, a narrow gap in r²SCAN+rVV10 of a compound of Sb, Te, Hg or Tl can be too wide as well as too narrow.", "With spin–orbit coupling a gap in r²SCAN+rVV10 is usually too narrow, so it needn't be nearer the real one than the gap without."], "structure": {"cell": {"a": 7.376, "b": 14.512, "c": 7.09}, "sites": [["Ra", "8j", 0.2006, 0.3623, 0], ["Zn", "4a", 0, 0, 0.25], ["Sb", "8j", 0.1995, 0.1077, 0]], "relaxed_in": "r²SCAN+rVV10", "before_relaxation": {"source": "a guess, made by putting other elements into another crystal's structure, with its cell estimated from like compounds, by learned potentials and a fit to DFT's volumes", "space_group": "Ibam", "cell": {"a": 7.475, "b": 14.57, "c": 7.22}, "sites": [["Ra", "8j", 0.1945, 0.3624, 0], ["Zn", "4a", 0, 0, 0.25], ["Sb", "8j", 0.1922, 0.1055, 0]]}}, "values": {"formation_energy_eV_per_atom": -0.967, "energy_above_hull_meV_per_atom": 0, "cohesive_energy_eV_per_atom": 3.09, "band_gap_eV": 0.76, "gap_is_direct": false, "least_direct_gap_eV": 0.84, "density_g_per_cm3": 6.66, "volume_Å3_per_atom": 37.95, "magnetic_order": "none", "formation_energy_with_spin_orbit_eV_per_atom": -0.97, "band_gap_with_spin_orbit_eV": 0.57, "least_direct_gap_with_spin_orbit_eV": 0.7, "dimensions_of_bonding": 3, "is_polar": false, "nearest_neighbours_Å": {"Zn–Sb": 2.78, "Ra–Zn": 3.47}, "neighbours": {"Ra": "2 Zn at 3.47 Å and 6 Sb at 3.64 to 3.72 Å", "Zn": "4 Sb at 2.78 Å and 4 Ra at 3.47 Å", "Sb": "2 Zn at 2.78 Å (79° apart) and 6 Ra at 3.64 to 3.72 Å"}, "shortest_distances_of_other_pairs_Å": {"Zn–Zn": 3.55}, "lowest_mixture_of_other_formulas": [{"formula": "Ra5Sb4", "space_group": "Cmce", "share_of_atoms": 0.586, "formation_energy_eV_per_atom": -1.175, "structure_is_by_analogy": true}, {"formula": "RaZn2Sb2", "space_group": "Pnma", "share_of_atoms": 0.349, "formation_energy_eV_per_atom": -0.626, "structure_is_by_analogy": true}, {"formula": "RaZn13", "space_group": "Fm-3c", "share_of_atoms": 0.065, "formation_energy_eV_per_atom": -0.179, "structure_is_by_analogy": true}], "energy_above_that_mixture_meV_per_atom": -49}, "notes_on_the_results": {"notes": ["The relaxed crystal is itself among the listed phases, one built by analogy with a form of Ba₂ZnSb₂.", "No moments survive from a start with parallel spins.", "The band gap is indirect, from a point near k = (0, 0, 0.13) to a point near k = (0, 0.97, 0.28). The least direct gap lies at a point near k = (0, 1, 0.23). Here k is in the reciprocal axes of the conventional cell."]}, "run_times": {"relaxation_and_ground_state": ["The learned potential PET-MAD, first guess at the structure, which DFT may not use (10 atoms): 13 s on 4 vCPUs (AMD EPYC).", "r²SCAN+rVV10 single point, 3 runs (10 atoms): from 62 s (32 k-points) to 2.4 min (32 k-points, spin-polarised) on 4 vCPUs (Intel Xeon), summing to 4.9 min.", "r²SCAN+rVV10 relaxation, 2 runs (10 atoms): 57 s (120 k-points, 2 steps) and 4.1 min (48 k-points, 9 steps) on 16 vCPUs (Intel Xeon).", "r²SCAN+rVV10 single point with band energies, 3 runs (10 atoms, 72 k-points): from 28 s (bands at 29 k-points) to 35 s (bands at 42 k-points) on 16 vCPUs (Intel Xeon), summing to 97 s.", "r²SCAN+rVV10+SOC single point with band energies, 2 runs (10 atoms, 32 k-points): 1.8 min (bands at 13 k-points) and 6.7 min (with a search for the band edges over many further k-points) on 16 vCPUs.", "Together these used 4.4 vCPU-hours."]}}